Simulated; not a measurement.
{"title": "The residual resistivity of WC (WC type) with Si on sites of W, 11.8 for each 100 of all its sites, which is 24% of its W sites", "composition, at.%": {"W": 38.2, "C": 50.0, "Si": 11.8}, "the perfect crystal": "WC (WC type), P-6m2 (187)", "series": ["The residual resistivity of WC (WC type) with Si on sites of W", "The residual resistivity of WC (WC type) with defects, about 12 for each 100 of all the crystal's sites", "The residual resistivity of carbides with Si on sites of the other element, about 12 for each 100 of all the crystal's sites"], "method": "The Kubo–Greenwood formula, summed by our own script on the levels and velocities of plane-wave PAW DFT in VASP 6.6.1, in r²SCAN, PBEsol and LDA, all on structures that PBEsol relaxed at 520 eV on 2×2×2 k-points. Each method has one self-consistent run on each cell, on 8 other inequivalent k-points, at 400 eV, with a Gaussian smearing of 0.1 eV and the PBE PAW datasets C, Si and W. The runs have no spin, and no moments were tried. A periodic cell conducts perfectly by itself, so each one's conductivity, as a mean over directions, was summed with an added scattering rate η of 0.1 to 0.5 eV (a Lorentzian's half width), and fitted to 1/(ρ + aη) + cη. The result is the cells' mean ρ, and the extrapolation is our own. The atoms are at rest, so it leaves out phonons, as well as grain boundaries, surfaces, spin–orbit coupling and localisation beyond the cell.", "structures found by": "Three supercells of different shapes each had 102 W and 102 C sites. In each, 24 random W atoms were replaced by Si. Each cell was shaken and relaxed on the learned potential PET-MAD, and PBEsol then relaxed its atoms and its cell. The disorder is frozen in, and wasn't annealed. We didn't calculate whether the crystal would hold so much, or would hold it in this form, so a real film may instead have other defects, clusters or a second phase.", "our tests": "We compared about 680 of our results with about 3 defects for each 100 sites, in PBEsol, with the dilute limit by another method and program, which they needn't match exactly. In hosts with ample carriers, about 530 defects with no spin gave a median of 0.99 times that limit, with four fifths between 0.78 and 1.22 times, and all between 0.3 and 2.5. Another 70 weak scatterers, whose limit is under 5 µΩ·cm, gave 0.8 to 2.3 times, and 34 that were run with spin 0.2 to 1.9. In semimetals and other hosts with few carriers, 46 gave 0.1 to 3.3 times. That leaves out the cases that we call unresolved and ten whose guests lay in another place, and no larger amount was compared. The functionals share these errors, so their spread is no bound on them.", "lab check": "This method narrowly passed its lab check on crystals. r²SCAN (or PBEsol, for three with moments) was off by a factor of 1.32 on average, where our limit for passing is 1.35, against the measured residual resistivities of 21 crystals with 2 to 26% of vacancies or solutes. It gave 0.6 to 1.3 times the measured value, but 3.5 times for one nitride whose perfect crystal is unstable. It put in the right order all ten pairs that differ only in amount, and whose measured values differ by over 20%. None had interstitials or exchanged atoms, and none was of NiAl, TiN, Ru, Mo, Rh or Ir.", "doubts": ["Some of these results are doubtful; see the notes after them."], "results": {"r²SCAN": {"the residual resistivity, in µΩ·cm": 438, "the same from each cell alone, µΩ·cm": [450, 436, 429], "the same from η of 0.2 to 0.6 eV, µΩ·cm": 426, "the same for the perfect crystal, which should give zero, µΩ·cm": 1.4, "states at the Fermi level, per eV and atom": 0.21, "the perfect crystal's states there": 0.12}, "PBEsol": {"the residual resistivity, in µΩ·cm": 399, "the same from each cell alone, µΩ·cm": [406, 398, 394], "the same from η of 0.2 to 0.6 eV, µΩ·cm": 389, "the same for the perfect crystal, which should give zero, µΩ·cm": 1.1, "states at the Fermi level, per eV and atom": 0.24, "the perfect crystal's states there": 0.15}, "LDA": {"the residual resistivity, in µΩ·cm": 398, "the same from each cell alone, µΩ·cm": [404, 396, 395], "the same from η of 0.2 to 0.6 eV, µΩ·cm": 388, "the same for the perfect crystal, which should give zero, µΩ·cm": 0.9, "states at the Fermi level, per eV and atom": 0.24, "the perfect crystal's states there": 0.16}}, "the methods' range, as % of their mean": 10, "the resistivity over the number of defects for each 100 of all the sites, µΩ·cm": {"r²SCAN": 37, "PBEsol": 34, "LDA": 34}, "each element's rough share of the states at the Fermi level within the atoms' spheres, in r²SCAN, %": {"W": 79, "C": 19, "Si": 2}, "the relaxed cells, in PBEsol": {"density, g/cm³": 13.0, "the perfect crystal's density, g/cm³": 15.8, "swelling over the perfect crystal with as many sites, % by volume (unsure by 0.5 points or more)": -1.2, "the largest principal strain of any cell against the perfect crystal, at equal volumes, % (unsure by up to 2 points)": 2.7, "rms move of the atoms from their sites, Å": 0.2, "shortest and typical distance from an atom of the first element to the nearest of the second, Å": {"Si–Si": [2.44, 2.86], "Si–W": [2.54, 2.66], "Si–C": [1.82, 1.97], "W–W": [2.71, 2.81], "W–C": [2.04, 2.14], "C–C": [1.44, 2.76]}}, "the first cell": {"vectors, Å": [[8.726, 0.025, -8.411], [5.748, 10.051, 5.508], [7.197, -7.6, 8.357]], "atoms, Å": [["C", 15.9, -5.93, 1.33], ["C", 14.44, -3.36, -1.45], ["C", 4.35, -0.89, 4.15], ["C", 10.08, -5.93, 6.95], ["C", 2.87, 1.65, 1.44], ["C", 11.64, 1.61, -4.19], ["C", 8.65, -3.27, 4.1], ["C", 8.62, -3.43, 6.94], ["C", 17.3, -3.31, 1.24], ["C", 7.24, -0.86, 1.35], ["C", 7.23, -0.79, 4.26], ["C", 7.22, -0.88, 6.95], ["C", 13.03, -5.9, 4.14], ["C", 5.8, 1.66, -1.43], ["C", 5.74, 1.64, 1.39], ["C", 5.77, 1.62, 4.19], ["C", 14.53, 1.67, -1.45], ["C", 4.27, 4.13, 1.43], ["C", 4.42, 4.08, 4.24], ["C", 18.75, -0.82, 4.0], ["C", 11.57, -3.39, 1.36], ["C", 11.65, -3.36, 4.2], ["C", 11.55, -3.44, 6.97], ["C", 10.13, -0.84, -1.44], ["C", 10.16, -0.88, 1.44], ["C", 10.14, -0.84, 4.23], ["C", 10.09, -0.91, 7.0], ["C", 10.06, -0.92, 9.68], ["C", 8.69, 1.67, -4.21], ["C", 8.71, 1.66, -1.47], ["C", 8.61, 1.56, 1.41], ["C", 8.67, 1.68, 4.09], ["C", 8.7, 1.79, 6.83], ["C", 17.39, 1.76, 1.26], ["C", 7.3, 4.11, -1.11], ["C", 7.2, 4.24, 1.56], ["C", 7.19, 4.18, 4.19], ["C", 7.2, 4.2, 6.91], ["C", 12.86, -1.01, 9.81], ["C", 5.73, 6.73, 4.1], ["C", 14.43, 6.75, -1.5], ["C", 14.42, -3.44, 1.7], ["C", 14.8, -3.1, 4.56], ["C", 13.03, -0.74, -1.24], ["C", 13.12, -0.9, 1.44], ["C", 13.06, -0.75, 4.46], ["C", 12.93, -0.91, 7.17], ["C", 11.51, 1.75, -1.52], ["C", 11.58, 1.43, 1.29], ["C", 11.55, 1.7, 4.09], ["C", 11.54, 1.85, 6.79], ["C", 11.53, 1.71, 9.63], ["C", 20.22, 1.67, 4.05], ["C", 10.42, 3.96, -4.69], ["C", 10.18, 4.3, -1.82], ["C", 10.07, 3.72, 0.74], ["C", 9.93, 4.23, 3.65], ["C", 10.09, 4.23, 6.86], ["C", 10.07, 4.18, 9.68], ["C", 15.77, -0.8, 6.66], ["C", 8.71, 6.49, 1.36], ["C", 8.58, 6.74, 4.11], ["C", 8.56, 6.68, 6.9], ["C", 11.61, -3.34, -4.24], ["C", 7.18, 9.2, 4.07], ["C", 1.42, -0.86, 1.39], ["C", 15.99, -0.97, 1.27], ["C", 15.76, -0.64, 3.75], ["C", 14.48, 1.69, 1.27], ["C", 14.44, 1.75, 4.02], ["C", 14.34, 1.62, 6.73], ["C", 14.37, 1.63, 9.64], ["C", 12.99, 4.28, -1.52], ["C", 12.93, 4.2, 1.24], ["C", 12.97, 4.22, 4.04], ["C", 13.01, 4.21, 6.91], ["C", 12.97, 4.17, 9.64], ["C", 7.19, -5.9, 7.0], ["C", 11.51, 6.72, -1.58], ["C", 11.5, 6.65, 1.26], ["C", 11.52, 6.7, 4.1], ["C", 5.8, -3.34, 1.39], ["C", 5.76, -3.38, 4.15], ["C", 10.07, 9.18, 1.28], ["C", 4.37, -0.87, -1.47], ["C", 4.37, -0.87, 1.42], ["C", 17.33, 1.71, 4.04], ["C", 17.3, 1.59, 6.8], ["C", 15.9, 4.23, 1.27], ["C", 15.89, 4.22, 4.06], ["C", 15.88, 4.17, 6.87], ["C", 10.13, -5.9, 4.19], ["C", 14.43, 6.73, 1.29], ["C", 8.7, -3.35, -1.43], ["C", 8.69, -3.36, 1.36], ["C", 12.99, 9.22, -1.51], ["C", 7.23, -0.85, -4.23], ["C", 7.23, -0.84, -1.42], ["C", 18.78, 4.19, 4.06], ["C", 13.01, -5.92, 1.35], ["C", 11.59, -3.34, -1.38], ["C", 10.17, -0.83, -4.2], ["Si", 2.77, 0.21, -0.01], ["Si", 8.69, -5.18, 5.67], ["Si", 7.25, -2.76, 2.75], ["Si", 18.61, -2.4, 2.54], ["Si", 8.61, -0.4, 8.32], ["Si", 7.16, 2.23, -0.14], ["Si", 14.41, -5.37, 2.65], ["Si", 13.07, -2.64, -2.94], ["Si", 12.82, -2.51, 2.65], ["Si", 11.66, -0.27, 0.18], ["Si", 11.5, -0.5, 8.42], ["Si", 10.22, 2.2, -5.57], ["Si", 10.29, 2.07, -0.12], ["Si", 8.58, 5.03, -2.27], ["Si", 8.59, 4.79, 0.39], ["Si", 8.38, 5.18, 2.89], ["Si", 14.35, 0.24, 2.66], ["Si", 14.62, 0.21, 5.19], ["Si", 14.5, 0.07, 7.82], ["Si", 13.34, 2.7, -0.09], ["Si", 11.66, 5.07, 2.9], ["Si", 11.8, 5.16, 5.62], ["Si", 10.37, 7.71, 5.45], ["Si", 15.94, 2.68, 8.35], ["W", 15.92, -7.55, -0.06], ["W", 5.75, -5.03, 5.57], ["W", 4.3, -2.54, 2.73], ["W", 8.64, 10.01, 2.7], ["W", 2.89, -0.07, 2.79], ["W", 8.68, -5.04, 2.8], ["W", 8.61, -5.06, 8.41], ["W", 7.27, -2.5, -0.02], ["W", 7.19, -2.53, 5.53], ["W", 18.73, 2.44, 8.25], ["W", 5.77, -0.02, -2.83], ["W", 5.78, -0.03, -0.02], ["W", 5.77, -0.03, 2.79], ["W", 5.76, -0.04, 5.61], ["W", 4.31, 2.49, 0.0], ["W", 4.33, 2.45, 2.8], ["W", 11.58, -5.04, -0.03], ["W", 11.56, -5.06, 2.79], ["W", 11.57, -5.07, 5.56], ["W", 10.16, -2.5, -2.82], ["W", 10.15, -2.51, -0.01], ["W", 10.14, -2.53, 2.8], ["W", 10.11, -2.56, 5.57], ["W", 10.06, -2.66, 8.34], ["W", 8.7, -0.01, -5.62], ["W", 8.69, 0.0, -2.82], ["W", 8.66, -0.02, -0.02], ["W", 8.67, -0.05, 2.78], ["W", 8.68, 0.02, 5.61], ["W", 7.28, 2.55, -2.84], ["W", 7.19, 2.47, 2.73], ["W", 7.21, 2.51, 5.53], ["W", 5.74, 4.94, 0.08], ["W", 5.7, 4.99, 2.81], ["W", 5.76, 5.04, 5.54], ["W", 14.47, -5.03, -0.02], ["W", 13.04, -2.56, 0.0], ["W", 13.06, -2.51, 5.65], ["W", 11.62, 0.01, -2.74], ["W", 11.62, -0.05, 2.85], ["W", 11.54, 0.03, 5.67], ["W", 11.49, 0.0, 11.02], ["W", 10.16, 2.54, -2.9], ["W", 10.12, 2.42, 2.57], ["W", 10.09, 2.63, 5.39], ["W", 10.1, 2.55, 8.23], ["W", 8.65, 5.05, 5.46], ["W", 8.63, 5.03, 8.27], ["W", 7.15, 7.53, 2.63], ["W", 7.17, 7.55, 5.48], ["W", 15.91, -2.57, -0.05], ["W", 15.97, -2.51, 2.87], ["W", 14.52, -0.04, 0.0], ["W", 13.04, 2.51, -2.8], ["W", 12.96, 2.5, 2.62], ["W", 12.98, 2.57, 5.44], ["W", 13.01, 2.52, 8.25], ["W", 12.97, 2.47, 11.04], ["W", 11.62, 5.05, -3.06], ["W", 11.47, 5.02, -0.19], ["W", 11.54, 5.01, 8.28], ["W", 10.05, 7.49, -0.16], ["W", 10.07, 7.53, 2.67], ["W", 17.33, 0.06, 2.57], ["W", 17.26, 0.0, 5.35], ["W", 15.96, 2.54, -0.11], ["W", 15.92, 2.57, 2.66], ["W", 15.89, 2.54, 5.46], ["W", 14.45, 5.06, -0.11], ["W", 14.43, 5.04, 2.67], ["W", 14.45, 5.04, 5.48], ["W", 13.0, 7.58, -2.94], ["W", 12.95, 7.54, -0.12], ["W", 12.99, 7.53, 2.69], ["W", 18.8, 2.54, 2.63], ["W", 18.76, 2.49, 5.45], ["W", 17.35, 5.04, 2.67], ["W", 15.9, 7.55, -0.12]]}, "notes_on_the_results": {"doubts": ["Above about 300 µΩ·cm, localisation and the functionals' too small gaps matter, so the true value may be far higher.", "Up to 4 of a cell's light atoms ended within 1.6 Å of another, and so are bonded to each other."]}, "run_times": ["relaxations with the learned potential PET-MAD, and not DFT, 4 runs (204 atoms): 20 to 98 s each on 4 vCPUs (Intel Xeon).", "PBEsol relaxation, in VASP, 7 runs (204 atoms): 679 to 5,881 s each on 32 vCPUs (AMD EPYC, Intel Xeon).", "r²SCAN single point with optical matrix elements, in VASP, 6 runs (204 atoms): 1,204 to 1,691 s each on 32 vCPUs (AMD EPYC, Intel Xeon).", "PBEsol single point with optical matrix elements, in VASP, 6 runs (204 atoms): 882 to 1,366 s each on 32 vCPUs (AMD EPYC, Intel Xeon).", "LDA single point with optical matrix elements, in VASP, 6 runs (204 atoms): 637 to 1,443 s each on 32 vCPUs (AMD EPYC, Intel Xeon)."]}